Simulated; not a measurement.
{"formula": "WAl2", "space_group": "P6_422", "property": "core-level binding energy in X-ray photoemission", "of": {"line": "W 4f7/2"}, "method": {"name": "HSE06 without the valence electrons' spin–orbit coupling, with a core electron lifted to the Fermi level on one atom in a supercell of 54 atoms, and the valence electrons relaxed (ΔSCF)", "program": "dft", "known_error": "In our tests without moments, this calculation in HSE06 put 15 measured lines of elements past Ti too low by 0.4 to 2.8 eV, so only differences between one element's crystals should be set against measurements."}, "notes": ["The energies are the calculation's own, with no measured line to set their scale. In the supercell, the DFT code's search for a lower state of the electrons was off. Satellites, vibrations and surfaces are left out.", "The remaining notes are on the crystal's structure and ground state.", "A real form can lie above another if it is made at high pressure or temperature. DFT can also misrank two forms, as r²SCAN puts rutile above anatase, and hcp Co above bcc."], "values": {"binding_energy_from_the_fermi_level_eV": 30.1, "counted_from": "the Fermi level"}, "structure": {"cell": {"a": 4.834, "c": 6.757}, "sites": [["W", "3c", 0.5, 0, 0], ["Al", "6i", 0.1685, 0.337, 0]], "relaxed_in": "r²SCAN", "starting_structure": "a calculated one from the Materials Project"}, "ground_state": {"method": "r²SCAN", "program": "dft", "energy_above_hull_meV_per_atom": 162, "magnetic_order": "none"}, "notes_on_the_results": {"notes": ["The same calculation in plain r²SCAN gives 30.80 eV. Part of that difference is the core's own, and alike in all of the element's crystals.", "The remaining notes are on the crystal's structure and ground state.", "Another structure of this formula, one from Alexandria in space group Cmcm, lies 109 meV per atom below the crystal."]}, "run_times": {"this_property": ["HSE06 single point (9 atoms, 288 k-points): 37 s on 16 vCPUs (AMD EPYC).", "HSE06 ΔSCF core-level binding energy from a ground state and a spin-polarised core-hole run (54 atoms, 48 k-points): 59 min on 32 vCPUs (Intel Xeon).", "r²SCAN single point (9 atoms, 288 k-points): 8 s on 4 vCPUs (Intel Xeon).", "r²SCAN ΔSCF core-level binding energy from a ground state and a spin-polarised core-hole run (54 atoms, 48 k-points): 76 s on 16 vCPUs (AMD EPYC).", "Together these used 32 vCPU-hours."]}}